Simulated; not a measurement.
{"formula": "ScAu8Ga2", "space_group": "C2/m", "property": "Mössbauer parameters", "of": {"nucleus": "197Au"}, "method": {"name": "r²SCAN", "program": "dft", "known_error": "Those of linear gold(I) were 11 to 38% too small, and those of square-planar gold(III) up to 1.9 mm/s off, most of all where the measured one is near zero."}, "notes": ["Spin–orbit coupling is left out, which can move the gradients at and beside Au. In our tests it moved some heavy elements' by next to nothing, and Bi's in Bi₂Se₃ by over half.", "The line was fitted to shifts from −1.47 to +2.45 mm/s, so one outside that range may be further off."], "caution": "The crystal's structure or ground state is in some doubt; see the notes after the results.", "values": {"sites": {"Au1": {"isomer_shift_mm_per_s": null, "quadrupole_splitting_mm_per_s": -0.72, "Vzz_1e21_V_per_m2": -6.69, "asymmetry": 0.31, "Vzz_axis": "along c (towards a neighbouring Au)"}, "Au2": {"isomer_shift_mm_per_s": null, "quadrupole_splitting_mm_per_s": -1.22, "Vzz_1e21_V_per_m2": -11.2, "asymmetry": 0.39, "Vzz_axis": "at 46° to its shortest bond (to Ga)"}, "Au3": {"isomer_shift_mm_per_s": null, "quadrupole_splitting_mm_per_s": -1.19, "Vzz_1e21_V_per_m2": -10.7, "asymmetry": 0.55, "Vzz_axis": "at 79° to its shortest bond (to Ga)"}, "Au4": {"isomer_shift_mm_per_s": null, "quadrupole_splitting_mm_per_s": -1.77, "Vzz_1e21_V_per_m2": -16.3, "asymmetry": 0.35, "Vzz_axis": "at 42° to its shortest bond (to Au)"}}}, "structure": {"cell": {"a": 16.022, "b": 3.706, "c": 7.096, "beta": 109.54}, "sites": [["Sc", "2a", 0, 0, 0], ["Au", "4i", 0.1282, 0, 0.4181], ["Au", "4i", 0.155, 0, 0.8329], ["Au", "4i", 0.3515, 0, 0.8743], ["Au", "4i", 0.4872, 0, 0.2934], ["Ga", "4i", 0.2774, 0, 0.3301]], "relaxed_in": "r²SCAN", "starting_structure": "a calculated one from the Alexandria database"}, "ground_state": {"method": "r²SCAN", "program": "dft", "energy_above_hull_meV_per_atom": 57, "magnetic_order": "none"}, "notes_on_the_results": {"notes": ["The parameters are for atoms at rest. Velocities are for the γ ray of 77.3 keV. The splitting has the sign of eQVzz, for the ground level's tabulated quadrupole moment Q of +547 mb (Stone, IAEA, INDC(NDS)-0833, 2021). A site's number counts its element's sites in the structure's order.", "At Au1 the isomer shift comes out as +2.15 mm/s.", "At Au2 the isomer shift comes out as +1.71 mm/s.", "At Au3 the isomer shift comes out as +1.97 mm/s.", "At Au4 the isomer shift comes out as +2.63 mm/s.", "By Löwdin's projections in the DFT code, Au2's d orbitals hold 9.66 electrons, and dxy + dx²−y² − (dxz + dyz)/2 − dz² is +0.06, with z along the axis of Vzz; Au3's d orbitals hold 9.67 electrons, and dxy + dx²−y² − (dxz + dyz)/2 − dz² is −0.03, with z along the axis of Vzz; Au4's d orbitals hold 9.70 electrons, and dxy + dx²−y² − (dxz + dyz)/2 − dz² is −0.02, with z along the axis of Vzz. These counts move charge from anions to cations, so they compare only between sites with like neighbours, and to about 0.03 electron. A positive imbalance makes Vzz more positive, but uneven p orbitals, which aren't counted, often outweigh it.", "The isomer shift is against a source in Pt, from the density at the nucleus by a straight line that is fitted to the measured shifts of 12 sites. It misses those by nearly a fifth of their range, so the shift isn't given as a value.", "The remaining notes are on the crystal's structure and ground state.", "The crystal's relaxation moved far from the starting structure."]}, "run_times": {"this_property": ["r²SCAN single point with electric field gradients (11 atoms, 972 k-points): 23 s on 16 vCPUs (Intel Xeon).", "r²SCAN single point with electric field gradients on a coarser k-mesh as a check (11 atoms, 450 k-points): 24 s on 4 vCPUs (AMD EPYC).", "r²SCAN single point (11 atoms, 450 k-points): 33 s on 16 vCPUs (Intel Xeon).", "Together these used 17 vCPU-minutes."]}}